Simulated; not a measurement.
{"formula": "TlSnVCl6", "space_group": "P312", "property": "band gap", "method": {"name": "HSE06, without phonons or spin–orbit coupling, but for the values that name the coupling", "program": "dft", "known_error": "In our tests on 44 magnetic insulators of 3d metals, HSE06 missed the measured gap, mostly an edge of absorption, by 0.7 eV on average, and was usually too wide."}, "notes": ["The least direct gap is taken within one spin.", "HSE06's band edges were sought on its k-mesh, at points where the ground state's bands lie at or near their edges, and where its own levels pointed to a narrower gap. So a place that symmetry doesn't fix is usually taken from those bands, and is only rough.", "HSE06 can hold up moments and open a false gap in a compound that is really a metal, as many with one d electron or a mixed valence are.", "That is with the moments along c, and is only an estimate, since a magnet's band edges may be other states in the two methods.", "Coordinates of k are in the reciprocal axes of the conventional cell.", "The remaining notes are on the crystal's structure and ground state.", "r²SCAN+U+rVV10 can choose the wrong magnetic order, or give one to a crystal that really has none."], "caution": "The crystal's structure or ground state is in some doubt; see the notes after the results.", "values": {"band_gap_eV": 1.74, "gap_type": "indirect, but nearly direct", "valence_top_at": "near k = (0.35, 0.31, 0.14)", "conduction_bottom_at": "near k = (0.65, −0.31, 0.03)", "least_direct_gap_eV": 1.76, "least_direct_gap_at": "near k = (0.35, 0.31, 0.09)", "band_gap_with_spin_orbit_eV": 1.72, "sizes_of_the_largest_moments_within_atomic_spheres_μB": {"V": 1.77}}, "structure": {"cell": {"a": 6.895, "c": 6.452}, "sites": [["Tl", "1a", 0, 0, 0], ["Sn", "1d", "1/3", "2/3", 0.5], ["V", "1f", "2/3", "1/3", 0.5], ["Cl", "6l", 0.3903, 0.044, 0.7172]], "relaxed_in": "r²SCAN+U+rVV10 (U = 1 eV on V)", "starting_structure": "a calculated one from the Alexandria database"}, "ground_state": {"method": "r²SCAN+U+rVV10", "program": "dft", "energy_above_hull_meV_per_atom": 85, "band_gap_eV": 0.6, "band_gap_with_spin_orbit_eV": 0.58, "magnetic_order": "ferromagnetic", "kind_of_order_is_decided_in_this_method": false}, "notes_on_the_results": {"notes": ["At their nearest, the two edges' k-points lie 0.17 Å⁻¹ apart.", "Both edges belong to the majority spin.", "The gap with spin–orbit coupling is HSE06's, less the 0.02 eV that the coupling takes from the gap in r²SCAN+U+rVV10 on this structure.", "The coupling changes the ground state's gap by at most a third, and on average narrows its direct gaps by under a third of the least one, so the bands are taken not to be inverted by it.", "The remaining notes are on the crystal's structure and ground state.", "The magnetic order is undecided, since the lowest states are too close to rank with confidence.", "The gap depends on the order: in r²SCAN+U+rVV10 and on the same k-points, another state, with opposed spins and no net moment, has a gap that is 0.08 eV wider."]}, "run_times": {"this_property": ["HSE06 single point with band energies (9 atoms, 36 k-points, bands at 5 k-points, spin-polarised): 29 s on 16 vCPUs (AMD EPYC)."]}}